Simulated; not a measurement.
{"formula": "Ba2P2TeO9", "space_group": "P-1", "property": "point defect", "of": {"defect": "O vacancy", "site": ["O", "2i", 0.4688, 0.6999, 0.8051]}, "method": {"name": "DD-RSH-CAM supercell at one k-point, with the atoms held where r²SCAN left them after a search in PBEsol, and corrected for its size", "program": "VASP 6.6.1, with our DFT code for the band gap and the permittivities, and pydefect 0.10.1 for the correction", "known_error": "Seven anion vacancies' levels were 0.2 eV from measured ones on average."}, "notes": ["Only the nearest neighbours are listed, so longer bonds may be left out.", "In our tests on nine oxides of Zn, Cd or main-group metals, DD-RSH-CAM's gap was always wider than the measured one, by 0.7 eV on average. So this gap may be too wide, and levels may lie nearer one edge or both than is given.", "The remaining notes are on the crystal's structure and ground state.", "The gap in r²SCAN is typically 20 to 30% too narrow, by our tests."], "caution": "Some of these results are doubtful; see the notes after them.", "values": {"host_band_gap_eV": 7.08, "stable_charges": null, "transition_levels": [{"charges": "+2/+1", "above_valence_band_eV": 3.91, "below_conduction_band_eV": 3.17}, {"charges": "+1/0", "above_valence_band_eV": 4.4, "below_conduction_band_eV": 2.69}, {"charges": "0/-2", "above_valence_band_eV": null, "below_conduction_band_eV": null}]}, "structure": {"cell": {"a": 6.955, "b": 7.407, "c": 8.934, "alpha": 76.84, "beta": 80.1, "gamma": 75.66}, "sites": [["Ba", "2i", 0.1027, 0.3834, 0.2434], ["Ba", "2i", 0.3673, 0.8052, 0.4173], ["P", "2i", 0.1381, 0.1213, 0.6463], ["P", "2i", 0.3775, 0.5193, 0.8172], ["Te", "2i", 0.3525, 0.8883, 0.9555], ["O", "2i", 0.0366, 0.7083, 0.3494], ["O", "2i", 0.0687, 0.9352, 0.6745], ["O", "2i", 0.199, 0.5261, 0.94], ["O", "2i", 0.2767, 0.1104, 0.7763], ["O", "2i", 0.2799, 0.149, 0.4942], ["O", "2i", 0.3302, 0.5211, 0.6568], ["O", "2i", 0.3792, 0.0726, 0.0998], ["O", "2i", 0.4476, 0.6544, 0.1439], ["O", "2i", 0.4688, 0.6999, 0.8051]], "relaxed_in": "r²SCAN", "starting_structure": "a calculated one from the Materials Project"}, "ground_state": {"method": "r²SCAN", "program": "our DFT code", "energy_above_hull_meV_per_atom": 0, "magnetic_order": "none"}, "notes_on_the_results": {"notes": ["Charges from +2 to −2 were calculated, in a supercell of 84 atoms whose images lie 10.3 Å apart. There, at one mean-value k-point, away from Γ, VASP relaxed twelve defect structures with PBEsol, and then, with r²SCAN, the best at each charge that the defect held. A relaxation stops, often at its first step in the second functional, once it is predicted to gain under 4 meV more in the first or 8 meV in the second, and that gain is counted. One that runs out of steps may have up to 50 meV left. The size correction (after Kumagai and Oba) uses a static permittivity of 8.0 to 15.3 by axis. Of three sites it is on the one that is lowest at a charge of +2, by 0.16 and 1.34 eV in PBEsol. Its other charges were started only there, and on another site its levels may differ. Of the nine sites that O has, only three were calculated.", "VASP then ran DD-RSH-CAM on five of the defect's structures and on the perfect cell, with the atoms held. Those are the states that were stable in r²SCAN or might become so, and the hybrid hasn't tested any other charge. The valence-band top is the perfect cell's highest level, moved by r²SCAN's step from its k-point to the true top, and the gap of 7.1 eV is DD-RSH-CAM's by our DFT code. These values leave out spin–orbit coupling, which narrows the ground state's gap by 0.03 eV. DD-RSH-CAM's share of exact exchange falls from 100% at short range to 32% at long range, which is the inverse of the crystal's electronic permittivity, and is half way between at 0.3 Å.", "The study in r²SCAN has these doubts. At a charge of −2, but for the move of the conduction-band bottom to HSE06's, electrons are bound hardly more deeply than in the perfect crystal, if at all, and may lie on the host. So that charge isn't counted. Whether a charge more negative than 0 is stable isn't known, since that turns on an energy that this method can't give. The hybrid ran only on its structures, so a level beside a charge of −2 isn't settled here either.", "As the Fermi level rises through the gap, the defect's charge seems to go from +2 to +1, then 0, then −2. (+2/+1) lies 3.91 eV above the valence-band top and 3.17 eV below the conduction-band bottom. (+1/0) lies 4.40 eV above the valence-band top and 2.69 eV below the conduction-band bottom. (0/−2) isn't settled, and came out 5.14 eV above the valence-band top and 1.95 eV below the conduction-band bottom. It takes more than one electron at once (negative U), and there the charge −1 lies 0.33 eV higher.", "Counting from the valence-band top, the study from r²SCAN's energies, in HSE06's gap of 5.2 eV, has (+2/0) at 2.62 eV; (0/−2) at 3.86 eV. That puts (+2/0) 2.54 eV and (0/−2) 1.31 eV below HSE06's conduction-band bottom. Not all of that study's levels are settled.", "At a charge of +2, one P atom nearby moves 1.2 Å away from the site, and then has 4 O at 1.49 to 1.66 Å. At a charge of +1, with one unpaired electron and 68% of the atoms' spin on one Te, one P atom nearby moves 1.2 Å away from the site, and then has 4 O at 1.49 to 1.66 Å. At a charge of 0, its nearest P (at first 1.59 Å away) moves about 0.15 Å inwards. At a charge of −2, its nearest P (at first 1.59 Å away) moves about 0.2 Å inwards.", "At a charge of −1, DD-RSH-CAM leaves a force of 1.8 eV/Å, net of any in the perfect cell, on an atom of a localised state that misses being stable by 0.33 eV, so that state might gain up to some tenths of an eV by relaxing."]}, "run_times": {"this_property": ["Our DFT code, r²SCAN DFPT permittivity and Born charges with their ground state (28 atoms, 24 k-points, further k-points of its own for the field's response): 32 s on 16 vCPUs (AMD EPYC).", "Our DFT code, RPA@r²SCAN dielectric matrix at one q-point with its ground state (28 atoms, 2 k-points, 1,798 empty bands, 150 eV screening cutoff): 49 s on 16 vCPUs (AMD EPYC).", "Our DFT code, DD-RSH-CAM single point (28 atoms, 18 k-points): 3.1 min on 16 vCPUs (AMD EPYC).", "Our DFT code, DD-RSH-CAM's screened stand-in single point with band energies (28 atoms, 18 k-points, bands at 3 k-points): 3.0 min on 16 vCPUs (AMD EPYC).", "Our DFT code, r²SCAN single point (28 atoms, 24 k-points): 24 s on 4 vCPUs (AMD EPYC).", "Our DFT code, HSE06 single point with band energies (28 atoms, 18 k-points, bands at 3 k-points): 4.6 min on 16 vCPUs (AMD EPYC).", "Our DFT code, r²SCAN single point with band energies (28 atoms, 48 k-points, bands at 4 k-points): 13 s on 16 vCPUs (AMD EPYC).", "Our DFT code, r²SCAN DFPT Γ-point phonons, permittivity and Born charges with their ground state (28 atoms, 24 k-points, further k-points of its own for the field's response): 83 s on 16 vCPUs (AMD EPYC).", "pydefect, finite-size charge corrections, 18 runs: 2 to 3 s each on 4 vCPUs (AMD EPYC), summing to 40 s.", "Its runs, timed or not, include those on the perfect crystal, and the semilocal search for the defect's structures."]}}